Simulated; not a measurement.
{"formula": "V1.5Nb0.5O5", "space_group": "C2/c", "property": "random alloy", "of": {"alloy": "(V1-xNbx)2O5", "x": 0.25}, "method": {"name": "r²SCAN on a special quasirandom cell of 112 atoms, at 0 K and without the entropy of mixing; the gap is HSE06's without spin–orbit coupling, self-consistent on one k-point, plus what a dense mesh adds in the end members, and with degenerate band edges averaged", "program": "The DFT code, and icet 4.0 for the arrangement", "known_error": "In our tests on 25 oxides of early transition metals to which it gave 2 to 4 eV, HSE06 missed the measured gap, mostly an edge of absorption, by 0.4 eV on average, and was usually too wide; in 15 alloys, mostly of tetrahedral semiconductors, its bowing was 0.2 eV off on average."}, "notes": ["A point with no name holds a band edge of an end member, and in the alloy may lie on a valley's slope.", "The formation energy is relative to bcc V, bcc Nb and O₂ molecules.", "The V₂O₅ on the hull lies 12 meV per atom below a measured form, which is in space group Pmmn (COD 2020756).", "Coordinates of k are in the reciprocal axes of the conventional cell."], "values": {"band_gap_eV": 2.94, "band_gap_with_spin_orbit_eV": 2.94, "gap_type": "indirect", "valence_top_at": "near k = (0.33, 0.02, −0.11)", "conduction_bottom_at": "near k = (0.9, 0, −0.2)", "least_direct_gap_eV": 3.15, "gaps_to_the_conduction_edge_at_other_points_eV": {"near k = (0.75, 0, −0.37)": 2.98, "zone-boundary point k = (1, 0, 0)": 2.99, "zone-boundary point k = (0.5, 0.5, 0)": 3.34, "near k = (0.1, 0.45, 0.04)": 3.36, "near k = (0, 0.55, 0)": 3.37}, "bowing_at_this_x_eV": 0.4, "end_members_gaps_in_this_structure_eV": {"V2O5": 2.64, "Nb2O5": 4.07}, "mixing_energy_meV_per_atom": 8.9, "interaction_parameter_eV_per_shared_site": 0.166, "formation_energy_eV_per_atom": -2.535, "density_g_per_cm3": 4.48, "volume_Å3_per_atom": 10.73, "volume_above_vegards_law_percent": 0.8}, "structure": {"cell": {"a": 12.109, "b": 4.718, "c": 5.423, "beta": 104.01}, "sites": [[{"V": 0.75, "Nb": 0.25}, "8f", 0.141, 0.24, 0.2428], ["O", "4e", 0, 0.1131, 0.25], ["O", "8f", 0.1095, 0.439, 0.9805], ["O", "8f", 0.2041, 0.0678, 0.632]], "relaxed_in": "r²SCAN", "starting_structure": "one between the relaxed V2O5 and Nb2O5, both begun in the structure of V2O5, which is a calculated one from the Materials Project"}, "ground_state": {"method": "r²SCAN", "program": "dft", "energy_above_hull_meV_per_atom": 63}, "notes_on_the_results": {"notes": ["The bowing is of the gap from near k = (0.33, 0.02, −0.11) to near k = (0.9, 0, −0.2), which is 2.64 eV in V2O5 and 4.14 in Nb2O5.", "Among measured and predicted phases the hull is of V2O5 (P4/n) and NbVO5 (P2_1/c), and lies 54 meV per atom below the end members in this structure, from which the mixing energy is taken.", "The structure is the supercell's average, in V2O5's symmetry, and the atoms lie up to 0.18 Å from its sites. A learned potential took the relaxation's first steps, and DFT finished it.", "Another structure of this formula, one from the Materials Project in space group P-4m2, lies 34 meV per atom above the crystal."]}, "run_times": {"this_property": ["The learned potential PET-OMat, first guess at the structure, which DFT may not use (14 atoms): 9 s on 4 vCPUs (AMD EPYC).", "r²SCAN single point, 2 runs (14 atoms): 13 s (280 k-points) and 14 s (64 k-points, spin-polarised) on 4 vCPUs (AMD EPYC).", "r²SCAN relaxation (14 atoms, 64 k-points, 7 steps): 11 s on 4 vCPUs (AMD EPYC).", "r²SCAN single point with band energies (14 atoms, 64 k-points, bands at 149 k-points): 7 s on 16 vCPUs (AMD EPYC).", "r²SCAN single point with band energies, 2 runs (14 atoms, 64 k-points): 7 s (bands at 20 k-points) and 8 s (bands at 27 k-points) on 4 vCPUs (AMD EPYC).", "The learned potential PET-MAD, first guess at the structure, which DFT may not use (14 atoms): 10 s on 4 vCPUs (AMD EPYC).", "r²SCAN single point, 4 runs (14 atoms): from 10 s (64 k-points) to 16 s (240 k-points) on 4 vCPUs (AMD EPYC), summing to 49 s.", "r²SCAN relaxation, 2 runs: 7 s (14 atoms, 60 k-points, 6 steps) and 67 s (112 atoms, 2×2×2 k-mesh, 8 steps) on 16 vCPUs (AMD EPYC).", "r²SCAN single point with band energies, 2 runs: 7 s (14 atoms, 60 k-points, bands at 135 k-points) and 48 s (112 atoms, 1 k-point, bands at 11 k-points) on 16 vCPUs (AMD EPYC).", "r²SCAN single point with band energies, 4 runs (14 atoms): from 7 s (8 k-points, bands at 8 k-points) to 10 s (60 k-points, bands at 42 k-points) on 4 vCPUs (AMD EPYC), summing to 33 s.", "The learned potential PET-MAD, relaxations of the shaken end members, with the choice of their supercell (112 atoms): 56 s on 4 vCPUs (AMD EPYC).", "HSE06 single point with band energies, 4 runs (14 atoms, bands at 8 k-points): from 15 s (36 k-points) to 24 s (8 k-points) on 16 vCPUs (AMD EPYC), summing to 71 s.", "icet and the learned potential PET-MAD, search for a special quasirandom structure, and its relaxation to start DFT from (112 atoms): 2.4 min on 4 vCPUs (AMD EPYC).", "r²SCAN+SOC single point with band energies, 2 runs (14 atoms, 8 k-points, bands at 8 k-points): 14 to 17 s each on 4 vCPUs (AMD EPYC).", "HSE06 single point with unfolded bands (112 atoms, 1 k-point, bands at 8 k-points): 41 min on 16 vCPUs (AMD EPYC).", "Together these used 12 vCPU-hours.", "Its runs, timed or not, include those on its pure end members."]}}